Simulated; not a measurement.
{"formula": "Mn3Fe(PO4)4", "space_group": "Pm", "property": "refractive index and optical absorption", "method": {"name": "r²SCAN+U by independent particles, moved to HSE06's gap, without excitons, local fields, phonons or spin–orbit coupling", "program": "dft", "known_error": "We have no test on magnets, and in our tests on 54 other crystals with direct gaps over 1.2 eV, it missed the refractive index measured below the gap by 3% on average."}, "notes": ["The onsets share the error of HSE06's gap. In our tests on 44 magnetic insulators of 3d metals, HSE06 missed the measured gap, mostly an edge of absorption, by 0.7 eV on average, and was usually too wide.", "Coordinates of k are in the reciprocal axes of the conventional cell.", "The remaining notes are on the crystal's structure and ground state.", "In our tests on oxides, the gap in r²SCAN with a U missed measured ones by 0.5 eV on average, and was about as often too wide as too narrow.", "r²SCAN+U can choose the wrong magnetic order, or give one to a crystal that really has none."], "caution": "Some of these results are doubtful; see the notes after them.", "structure": {"cell": {"a": 4.802, "b": 5.904, "c": 9.708, "beta": 90.39}, "sites": [["Mn", "1a", 0, 0, 0], ["Mn", "1a", 0.3394, 0, 0.4976], ["Mn", "1b", 0.498, 0.5, 0.9293], ["Fe", "1b", 0.859, 0.5, 0.4364], ["P", "1a", 0.5169, 0, 0.8113], ["P", "1a", 0.8141, 0, 0.3116], ["P", "1b", 0.023, 0.5, 0.1168], ["P", "1b", 0.3145, 0.5, 0.6214], ["O", "1a", 0.1303, 0, 0.3362], ["O", "1a", 0.2027, 0, 0.8361], ["O", "1a", 0.5646, 0, 0.6556], ["O", "1a", 0.7671, 0, 0.1558], ["O", "1b", 0.0745, 0.5, 0.2711], ["O", "1b", 0.2557, 0.5, 0.7755], ["O", "1b", 0.6242, 0.5, 0.5967], ["O", "1b", 0.7079, 0.5, 0.0912], ["O", "2c", 0.1678, 0.2964, 0.0462], ["O", "2c", 0.1628, 0.2987, 0.548], ["O", "2c", 0.6649, 0.2034, 0.8805], ["O", "2c", 0.6707, 0.2046, 0.3821]], "relaxed_in": "r²SCAN+U (U = 1.7 eV on Mn and 2.5 eV on Fe)", "starting_structure": "a calculated one from the Alexandria database"}, "values": {"refractive_index_at_long_wavelengths": 1.87, "electronic_permittivity": 3.5, "refractive_index_at_589_nm": 1.95, "refractive_index_at_589_nm_by_polarisation": {"at 13° from a": 1.86, "along b": 1.98, "at 14° from c": 1.99}, "birefringence_at_long_wavelengths": 0.107, "birefringence_at_589_nm": 0.131, "abbe_number": 12, "onset_of_direct_absorption_at_1_per_μm_eV": 2.81, "onset_above_band_gap_eV": 0.04, "onset_of_direct_absorption_at_10_per_μm_eV": 3.13, "direct_absorption_at_589_nm_per_μm": 0, "efficiency_of_an_ideal_solar_cell_0.5_μm_thick_by_direct_absorption_percent": 6.0}, "ground_state": {"method": "r²SCAN+U", "program": "dft", "energy_above_hull_meV_per_atom": 14, "magnetic_order": "ferrimagnetic", "kind_of_order_is_decided_in_this_method": false}, "notes_on_the_results": {"notes": ["Every transition is moved up by 1.42 eV, which makes the least direct gap 2.78 eV, as in HSE06. That is also its band gap, to within 0.02 eV.", "The transition across r²SCAN+U's least direct gap, at the zone-boundary point k = (0.5, 0, 0), is weak: its Kane energy 2|p|²/m is 0.11 eV, as a mean over polarisations. No transition at that point up to 3.0 eV higher has a mean Kane energy of 1 eV.", "Some polarisation reaches 1 per μm at 2.78 eV, and at 3.66 eV all of them do, a spread of 0.89 eV. The first polarisation lies along b and the last at 16° from a, 90° apart. In between, the strongest absorption falls back to 1.7 per μm, at 2.94 eV.", "Up to 10 eV, the mean ε₂, smoothed, has peaks of 1.0 at 3.2 eV, 2.0 at 4.6 eV and 2.2 at 6.6 eV.", "Sunlight (AM1.5G) offers 3.4 mA/cm² above the band gap of 2.76 eV, of which a film 500 nm thick on a mirror, with no reflection at its front, absorbs 2.7. With only the radiative loss of a perfect absorber with that gap, a film's efficiency would be 6.0%. That is as uncertain as the absorption near the edge.", "The shift exceeds the gap that it corrects, so the strength of the absorption near the edge is uncertain. Where that absorption is strong, the index is uncertain too, even at long wavelengths. In a magnet one shift for all transitions is crude, and those within an ion's own shell, which colour many such crystals, are missing.", "The remaining notes are on the crystal's structure and ground state.", "The magnetic order is undecided, since the lowest states are too close to rank with confidence."]}, "run_times": {"this_property": ["HSE06 single point with band energies (24 atoms, 30 k-points, bands at 6 k-points, spin-polarised): 83 s on 16 vCPUs (AMD EPYC).", "r²SCAN+U single point with independent-particle optics, 2 runs (24 atoms, 128 k-points, spin-polarised): 73 s (1 k-point for the optics, 50 empty bands) and 22 min (84 empty bands) on 16 vCPUs (AMD EPYC).", "Together these used 6.5 vCPU-hours."]}}